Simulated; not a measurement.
{"property": "migration barrier of a dopant or an impurity", "host": "SiC", "host_structure": "4H", "guest": "Mn", "defect": "interstitial Mn", "charge": 2, "unpaired_electrons": 5, "choice_of_charge": "A rough first look in r²SCAN tried the charges +3, +2, +1 and 0. This one was taken as the lowest of those over part of the gap. It needn't be the stable one at a given Fermi level.", "definition": "The highest point of the lowest path that was found on which the guest can travel without end in at least one direction, counted from the defect's lowest form (a form is a relaxed local minimum), at a fixed charge and spin. As for diffusion in equilibrium, the path needn't pass through that form, though a guest that starts there has to get out of it first. The guest may take a host atom's site while that atom stays beside it (within 3.3 Å for the lowest form, unless the path has a lower one, and about 4.7 Å on the way, or 0.3 Å more in the larger cell). It leaves out the energy to form the defect, and any trapping at others.", "method": "Plane-wave PAW DFT in our DFT code, on the host's r²SCAN lattice, with the supercell fixed and all atoms free. Forms were relaxed from many starts and joined by climbing-image elastic bands, in r²SCAN at 420 eV, in 96 sites with one mean-value k-point. The search then went on from its low forms and hops in 400 sites with one mean-value k-point. In all it took 297 relaxations and 233 bands in r²SCAN. r²SCAN's barrier is from single points on the deciding structures, at 520 eV with 2×2×2 k-points. HSE06's adds to each of those the change from r²SCAN to HSE06 in the 96-site cell, where both relaxed the forms and the bands. HSE06 had no search of its own. The number of unpaired electrons was held, and a path on which it changes could be lower. A charged cell has a uniform background, and no correction, which would nearly cancel in a barrier. There is no zero-point, thermal, spin–orbit or added dispersion term.", "known_errors": "Against measured barriers of interstitials, r²SCAN missed 13 in covalent semiconductors, mostly silicon, by 0.11 eV on average (at worst 0.75 too low); 5 of H, Li and He in TiO₂, SnO₂ and In₂O₃ by 0.42 eV on average (at worst 1.15 too low); and 10 loosely measured ones, most in nitrides, by 0.43 eV on average (at worst 1.15 too low). HSE06 did about as well. None was of a halogen or in HfO₂, ZrO₂ or Al₂O₃, and a measured barrier can include trapping or be along a harder direction. The search can miss a lower form or path. A second one, with other random starts and twice the effort, moved 3 of 97 barriers by over 0.1 eV. VASP, on the same structures, came within 0.02 eV of 18 r²SCAN barriers of closed-shell defects in hosts with a gap, on average, and 0.11 at worst.", "migration_barrier_eV": {"r2SCAN": 2.34, "HSE06": 2.19}, "r2SCAN_barrier_is_for_travel": "within the (0 0 1) plane", "directions": {"about": "These are r²SCAN's as relaxed, and those by extent count from form A. Directions and planes are in the conventional cell, and stand for their equivalents, which together may span more dimensions than one path does. All but the lowest had a lighter search, and so are upper bounds.", "r2SCAN_barriers_by_extent_of_travel_eV": {"within the (0 0 1) plane": 2.34, "in all three dimensions": 2.55}}, "path": {"about": "Structures and energies here are r²SCAN's as relaxed, before the final single points, and energies count from form A. A letter stands for all of a form's copies by symmetry, and a hop may be taken either way. Up to five of the lowest forms are listed, with those on the path. Other atoms than those named may lie well off their sites.", "forms": {"A": {"r2SCAN_energy_eV": 0.0, "is": "Mn between the sites. Nearest to the guest are 4 C at 1.96 Å and 6 Si at 2.34 to 2.35 Å."}, "B": {"r2SCAN_energy_eV": 0.4, "is": "Mn between the sites. Nearest to the guest are 3 C at 1.99 to 2.00 Å and 6 Si at 2.28 to 2.40 Å."}, "C": {"r2SCAN_energy_eV": 2.39, "is": "Mn between the sites. Nearest to the guest are 4 Si at 2.14 to 2.15 Å and 6 C at 2.19 to 2.22 Å."}, "D": {"r2SCAN_energy_eV": 2.52, "is": "Mn on a site of Si, with a displaced Si atom 2.3 Å from it. Nearest to the guest are 2 C at 1.96 Å, 2 C at 2.22 Å and 1 Si at 2.34 Å."}, "E": {"r2SCAN_energy_eV": 2.58, "is": "Mn on a site of Si, with a displaced Si atom 2.4 Å from it. Nearest to the guest are 2 C at 1.97 Å, 2 C at 2.23 to 2.25 Å and 1 Si at 2.35 Å."}}, "hops": [{"hop": 1, "between": ["A", "A"], "largest_moves": "Mn by 3.1 Å", "r2SCAN_energies_along_it_eV": [0.0, 1.3, 2.34, 2.33, 2.34, 1.82, 0.75, 0.0], "is_the_highest": true}], "a_sequence_of_hops_that_repeats": [1], "at_the_highest_saddle": "Nearest to the guest are 2 C at 1.87 to 1.98 Å, 1 C at 2.19 Å and 3 Si at 2.22 to 2.28 Å."}, "other_spins_with_energies_over_this_lowest_form": [{"unpaired_electrons": 1, "lowest_form_eV": {"r2SCAN": 0.13, "HSE06": 0.32}, "top_of_its_path_eV": {"r2SCAN": 3.06, "HSE06": 3.41}}, {"unpaired_electrons": 3, "lowest_form_eV": {"r2SCAN_in_the_smaller_cell": 0.8}, "top_of_its_path_eV": {"r2SCAN_in_the_smaller_cell": 2.6}}], "r2SCAN_as_relaxed_by_sites_in_the_supercell_eV": {"96": 2.33, "400": 2.34, "96, for the larger cell's form and saddle": 2.32}, "structures": {"about": "The cells are the host's r²SCAN ones. The atoms are those within 4.5 Å of the guest, in Å from it, as r²SCAN relaxed them. The saddle needn't lie beside the lowest form.", "space_group": "P6_3mc (186)", "conventional_cell_ang": [[3.078, 0.0, 0.0], [-1.539, 2.665, 0.0], [0.0, 0.0, 10.077]], "supercell_ang": [[15.388, 0.0, 0.0], [-7.694, 13.326, 0.0], [0.0, 0.0, 20.153]], "lowest_form": ["Mn 0.00 0.00 0.00", "C 1.60 0.92 0.65", "C -1.60 0.92 0.65", "C 0.00 -1.85 0.65", "C 0.00 0.00 -1.96", "Si -1.65 -0.96 1.35", "Si 0.00 1.91 1.35", "Si 1.65 -0.96 1.35", "Si 0.00 -1.91 -1.37", "Si 1.65 0.95 -1.37", "Si -1.65 0.95 -1.37", "C -3.11 -1.80 0.62", "C 0.00 3.59 0.62", "C 3.11 -1.80 0.62", "C -1.56 -2.69 -1.91", "C -3.11 -0.01 -1.91", "C 1.56 -2.69 -1.91", "C 3.11 -0.01 -1.91", "C 1.55 2.70 -1.91", "C -1.55 2.70 -1.91", "C 0.00 1.79 3.19", "C -1.55 -0.89 3.19", "C 1.55 -0.90 3.19", "Si -3.09 -1.78 -1.27", "Si 3.09 -1.78 -1.27", "Si 0.00 3.57 -1.27", "Si 3.13 1.81 1.28", "Si -3.13 1.81 1.28", "Si 0.00 -3.61 1.28", "Si 0.00 0.00 -3.85", "Si -1.55 0.90 3.80", "Si 1.55 0.90 3.80", "Si 0.00 -1.79 3.80"], "highest_saddle": ["Mn 0.00 0.00 0.00", "C -0.66 0.97 1.45", "C -0.71 -0.94 -1.59", "C 0.86 -1.70 1.08", "Si 0.96 0.10 1.99", "Si -0.77 1.01 -1.82", "Si 0.96 -1.87 -0.89", "C 0.88 1.82 -1.50", "Si 2.43 0.92 -0.81", "C 2.41 0.94 1.11", "Si -2.23 0.06 1.79", "C 2.42 -0.86 -1.46", "Si -2.26 -1.76 -0.82", "C -2.20 -1.71 1.07", "Si -0.68 -2.62 1.73", "Si -0.68 2.75 1.79", "C -2.32 1.88 -1.55", "Si -0.69 -0.97 -3.45", "Si 0.85 3.60 -0.80", "C 0.86 3.60 1.09", "C 0.90 0.04 3.78", "Si 2.42 -2.62 1.72", "Si -3.77 0.93 -0.81", "C 0.87 -3.58 -1.46", "C -3.74 0.94 1.08", "Si 0.97 1.88 -3.41", "C -0.69 0.94 -3.85", "Si 2.41 2.73 1.74", "C -3.76 -0.84 -1.45", "Si 2.42 -0.86 -3.36", "C -2.24 0.04 3.67", "Si -2.22 3.62 -0.81", "Si 3.96 0.05 1.73", "C -2.21 3.60 1.08", "C -2.22 -3.52 -1.44", "Si 3.97 -1.75 -0.80", "Si -0.69 0.95 4.27", "C 3.95 -1.73 1.08", "C 0.89 -1.76 -4.00"]}, "warnings_in_any_run_including_those_set_aside": {"cutoff_below_recommended": "The cutoff of 420 eV is below the recommended 500 eV.", "changed_orbitals": "An atom's p, d or f electrons moved to other orbitals or atoms between two SCF runs.", "changed_spin": "The magnetic moment of an atom or the cell changed by 0.3 Bohr magnetons between two SCF runs.", "neb_electronic_states": "The barrier may be based on energies from two different electronic states.", "neb_end_point": "The last end point has a residual force of 0.0693 eV/Å, so the barrier from this end point is underestimated.", "band_order_not_read": "Two electronic states cross at the path's highest point.", "barrier_in_doubt": "The barrier may be inaccurate."}, "run_times": ["a first look at one charge, with several r²SCAN relaxations side by side, in our DFT code (97 atoms): 322 s on 16 vCPUs (AMD EPYC).", "a stretch of the search, which is many r²SCAN relaxations and elastic bands, in our DFT code, 8 runs (97 atoms): 1,329 to 7,170 s each on 16 vCPUs (AMD EPYC).", "r²SCAN single point, in our DFT code, 10 runs (97 atoms): 12 to 31 s each on 16 vCPUs (AMD EPYC).", "a stretch of the search, which is many r²SCAN relaxations and elastic bands, in our DFT code, 8 runs (97 to 401 atoms): 1,629 to 8,794 s each on 32 vCPUs (AMD EPYC).", "r²SCAN single point, at the higher cutoff and on the finer mesh, in our DFT code, 7 runs (401 atoms): 589 to 1,364 s each on 16 vCPUs (AMD EPYC).", "relaxations in r²SCAN and then in HSE06, in our DFT code, 2 runs (97 atoms): 122 to 136 s each on 16 vCPUs (AMD EPYC).", "elastic bands in r²SCAN and then in HSE06, with their ends' relaxations, in our DFT code, 5 runs (97 atoms): 410 to 2,122 s each on 16 vCPUs (AMD EPYC).", "HSE06 single point, in our DFT code, 2 runs (97 atoms): 55 to 93 s each on 16 vCPUs (AMD EPYC)."]}